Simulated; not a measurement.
{"formula": "GaO", "space_group": "P4_12_12", "property": "infrared spectrum", "method": {"name": "r²SCAN, from the harmonic vibrations at Γ and the Born charges", "program": "dft", "known_error": "In our tests of r²SCAN on 200 measured infrared and Raman lines of 41 crystals, half of the frequencies were within 1.6% and nine in ten within 7%, soft ones worst, but no intensity was compared with a measurement."}, "notes": ["By symmetry, the optical modes are 6A1 + 6B1 + 6B2, seen in Raman spectra alone; 5A2, seen in infrared spectra alone; and 11E, seen in both Raman and infrared spectra.", "Only a few kinds of bond are examined in naming a mode's motion, so it may also stretch others.", "The lines are at their harmonic, transverse frequencies. Stability away from Γ wasn't calculated. Intensities are areas, averaged over directions and for a mole of the formula as it's written. A relative one has the largest as 100, and is null where symmetry forbids the line. Brackets give the direction of the field that is absorbed. Only the main shares of the kinetic energy are given.", "The remaining notes are on the crystal's structure and ground state.", "The crystal lies 61 meV per atom above another structure of this formula, one from our own calculations in space group Pbca.", "The gap in r²SCAN is typically 20 to 30% too narrow, by our tests."], "caution": "Some of these results are doubtful; see the notes after them.", "structure": {"cell": {"a": 5.351, "c": 8.961}, "sites": [["Ga", "8b", 0.0532, 0.1641, 0.1523], ["O", "8b", 0.0587, 0.7375, 0.4604]], "relaxed_in": "r²SCAN", "starting_structure": "a calculated one from the Alexandria database"}, "values": {"infrared_active_lines": 16, "strongest_line_cm-1": 481, "its_intensity_km_per_mol": 420, "total_intensity_km_per_mol": 1259, "highest_polar_longitudinal_frequency_cm-1": 774, "lines": [{"frequency_cm-1": 55, "symmetry": "B1", "relative_intensity": null, "raman_active": true, "kinetic_energy": "Ga 65%, O 35%"}, {"frequency_cm-1": 84, "symmetry": "A2 (∥ c)", "relative_intensity": 0, "raman_active": false, "kinetic_energy": "Ga 90%"}, {"frequency_cm-1": 104, "symmetry": "E (⊥ c)", "relative_intensity": 1, "raman_active": true, "kinetic_energy": "O 54%, Ga 46%"}, {"frequency_cm-1": 110, "symmetry": "A1", "relative_intensity": null, "raman_active": true, "kinetic_energy": "Ga 87%"}, {"frequency_cm-1": 122, "symmetry": "B1", "relative_intensity": null, "raman_active": true, "kinetic_energy": "Ga 62%, O 38%"}, {"frequency_cm-1": 130, "symmetry": "B2", "relative_intensity": null, "raman_active": true, "kinetic_energy": "Ga 93%"}, {"frequency_cm-1": 151, "symmetry": "B1", "relative_intensity": null, "raman_active": true, "kinetic_energy": "Ga 54%, O 46%"}, {"frequency_cm-1": 155, "symmetry": "A1", "relative_intensity": null, "raman_active": true, "kinetic_energy": "Ga 59%, O 41%"}, {"frequency_cm-1": 168, "symmetry": "E (⊥ c)", "relative_intensity": 0, "raman_active": true, "kinetic_energy": "Ga 86%"}, {"frequency_cm-1": 179, "symmetry": "E (⊥ c)", "relative_intensity": 2, "raman_active": true, "kinetic_energy": "Ga 70%, O 30%"}, {"frequency_cm-1": 224, "symmetry": "A2 (∥ c)", "relative_intensity": 0, "raman_active": false, "kinetic_energy": "O 53%, Ga 47%"}, {"frequency_cm-1": 224, "symmetry": "B2", "relative_intensity": null, "raman_active": true, "kinetic_energy": "O 67%, Ga 33%"}, {"frequency_cm-1": 241, "symmetry": "A1", "relative_intensity": null, "raman_active": true, "kinetic_energy": "O 51%, Ga 49%"}, {"frequency_cm-1": 243, "symmetry": "E (⊥ c)", "relative_intensity": 9, "raman_active": true, "kinetic_energy": "O 56%, Ga 44%"}, {"frequency_cm-1": 246, "symmetry": "B1", "relative_intensity": null, "raman_active": true, "kinetic_energy": "Ga 98%"}, {"frequency_cm-1": 250, "symmetry": "E (⊥ c)", "relative_intensity": 5, "raman_active": true, "kinetic_energy": "Ga 65%, O 35%"}, {"frequency_cm-1": 267, "symmetry": "E (⊥ c)", "relative_intensity": 2, "raman_active": true, "kinetic_energy": "Ga 83%, O 17%"}, {"frequency_cm-1": 305, "symmetry": "B2", "relative_intensity": null, "raman_active": true, "kinetic_energy": "Ga 69%, O 31%"}, {"frequency_cm-1": 320, "symmetry": "A2 (∥ c)", "relative_intensity": 0, "raman_active": false, "kinetic_energy": "Ga 55%, O 45%"}, {"frequency_cm-1": 323, "symmetry": "E (⊥ c)", "relative_intensity": 5, "raman_active": true, "kinetic_energy": "Ga 89%"}, {"frequency_cm-1": 358, "symmetry": "A1", "relative_intensity": null, "raman_active": true, "kinetic_energy": "Ga 84%, O 16%"}, {"frequency_cm-1": 360, "symmetry": "B2", "relative_intensity": null, "raman_active": true, "kinetic_energy": "Ga 95%"}, {"frequency_cm-1": 481, "symmetry": "A2 (∥ c)", "relative_intensity": 100, "raman_active": false, "kinetic_energy": "O 82%, Ga 18%", "motion": "stretches Ga–O"}, {"frequency_cm-1": 481, "symmetry": "A1", "relative_intensity": null, "raman_active": true, "kinetic_energy": "O 84%, Ga 16%", "motion": "stretches Ga–O"}, {"frequency_cm-1": 506, "symmetry": "E (⊥ c)", "relative_intensity": 0, "raman_active": true, "kinetic_energy": "O 96%", "motion": "stretches Ga–O"}, {"frequency_cm-1": 516, "symmetry": "B2", "relative_intensity": null, "raman_active": true, "kinetic_energy": "O 94%", "motion": "stretches Ga–O"}, {"frequency_cm-1": 518, "symmetry": "B1", "relative_intensity": null, "raman_active": true, "kinetic_energy": "O 85%", "motion": "stretches Ga–O"}, {"frequency_cm-1": 567, "symmetry": "E (⊥ c)", "relative_intensity": 96, "raman_active": true, "kinetic_energy": "O 84%, Ga 16%", "motion": "stretches Ga–O"}, {"frequency_cm-1": 620, "symmetry": "A2 (∥ c)", "relative_intensity": 10, "raman_active": false, "kinetic_energy": "O 92%", "motion": "stretches Ga–O"}, {"frequency_cm-1": 653, "symmetry": "B1", "relative_intensity": null, "raman_active": true, "kinetic_energy": "O 93%", "motion": "stretches Ga–O"}, {"frequency_cm-1": 663, "symmetry": "E (⊥ c)", "relative_intensity": 68, "raman_active": true, "kinetic_energy": "O 88%", "motion": "stretches Ga–O"}, {"frequency_cm-1": 733, "symmetry": "A1", "relative_intensity": null, "raman_active": true, "kinetic_energy": "O 95%", "motion": "stretches Ga–O"}, {"frequency_cm-1": 774, "symmetry": "E (⊥ c)", "relative_intensity": 0, "raman_active": true, "kinetic_energy": "O 96%", "motion": "stretches Ga–O"}, {"frequency_cm-1": 815, "symmetry": "B2", "relative_intensity": null, "raman_active": true, "kinetic_energy": "O 95%", "motion": "stretches Ga–O"}]}, "ground_state": {"method": "r²SCAN", "program": "dft", "energy_above_hull_meV_per_atom": 61, "magnetic_order": "none"}, "notes_on_the_results": {"notes": ["The second strongest line, at 567 cm⁻¹, is 96% as strong as the strongest, so a small error could make them change places.", "The Born charges, as means over directions and each element's atoms, are 2.22 for Ga and −2.22 for O. A line's dipole needn't follow from the mean Born charges, since their principal values run from 1.73 to 2.62 for Ga and from −3.15 to −1.05 for O."]}, "run_times": {"this_property": ["r²SCAN DFPT Γ-point phonons, permittivity and Born charges with their ground state (16 atoms, 36 k-points, further k-points of its own for the field's response): 52 s on 16 vCPUs (AMD EPYC)."]}}